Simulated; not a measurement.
{"formula": "C10H6Cl6N2Zn", "space_group": "P-4b2", "property": "lattice thermal conductivity", "of": {"temperature_K": 600}, "method": {"name": "the phonons' Boltzmann equation with three-phonon, four-phonon and isotope scattering, and wave-like tunnelling between branches, on forces from r²SCAN+rVV10", "program": "The DFT code, phono3py 4.13 and FourPhonon 1.3, with our own scripts for the force constants", "known_error": "In our tests near 300 K, some in PBEsol, crystals that were too anharmonic for this method or had imaginary modes came out at 0.3 to 4 times the measured value."}, "notes": ["An element's sites are numbered in the order in which the structure lists them.", "Wavevectors q are in the reciprocal axes of the conventional cell.", "The remaining notes are on the crystal's structure and ground state.", "The gap in r²SCAN+rVV10 is typically 20 to 30% too narrow, by our tests."], "caution": "Some of these results are doubtful; see the notes after them.", "values": {"conductivity_W_per_m_K": null}, "structure": {"cell": {"a": 13.631, "c": 3.608}, "sites": [["Zn", "2c", 0, 0.5, 0], ["C", "4g", 0.2429, 0.7429, 0], ["C", "8i", 0.0908, 0.2957, 0.1033], ["C", "8i", 0.1618, 0.2228, 0.1107], ["N", "4g", 0.3873, 0.8873, 0], ["H", "4g", 0.1868, 0.6868, 0], ["H", "8i", 0.0159, 0.2812, 0.1857], ["Cl", "4h", 0.0876, 0.5876, 0.5], ["Cl", "8i", 0.1067, 0.8694, 0.7393]], "relaxed_in": "r²SCAN+rVV10", "starting_structure": "a measured one from the Crystallography Open Database"}, "ground_state": {"method": "r²SCAN+rVV10", "program": "dft", "energy_above_hull_meV_per_atom": 228, "magnetic_order": "none"}, "notes_on_the_results": {"notes": ["The conductivity isn't settled, since the calculation gives its phonons a mean width of 15.4% of their frequencies, counting none as over 100%, which is too wide for the method, whose limit is 8%. That width may be the method's error, since the crystal has stiff bonds, with phonons up to 3204 cm⁻¹, and where such bonds swing, as in a molecular ion, this method can overstate four-phonon scattering. Without four-phonon scattering, whose calculated rates are unsure once they are so high, the mean width would be 3.4%. The fitted force constants give no imaginary phonon.", "Much of the heat would pass by tunnelling between modes, which this method overestimates in a crystal of weakly bound layers, chains or molecules. The solution itself came to 1.00 W/(m K), as a mean over directions. That and the figures below may be far off, and count as no values. In our tests, crystals that were too anharmonic mostly came out at 0.4 to 0.9 times their measured conductivities, but CuI at 4 times. The force constants were fitted to the forces in 36 randomly displaced supercells, with Born charges found by perturbation theory with r²SCAN.", "By direction, the solution came to 1.16 W/(m K) in the plane of a and b, and 0.69 along c. The lowest isn't settled, since much of it is tunnelling between modes, which this method overestimates across weakly bound layers or chains. The middle principal value, 1.16, may be too high, since 91% of it is tunnelling between modes, which this method overestimates across weakly bound chains or molecules.", "The heat capacity is 2.22 MJ/(m³ K). In displacements as large as classical thermal motion's, the cubic forces are 17% of the harmonic ones. The strongest bonds set that figure, which says little of a loosely held atom. Over all the modes, most of which carry little heat, the phonons' widths are on average 15.4% of their frequencies, and would be 3.4% without four-phonon scattering. Four-phonon collisions make 44% of the scattering of those that carry the heat.", "Half of the heat is carried by phonons below 45 cm⁻¹, and nine tenths below 119, in a spectrum that reaches 3204 and whose widest gap runs from 1597 to 3198. Half is carried by free paths of over 1.9 nm, in modes that hold 1.5% of the heat capacity. Half is carried by phonons that are faster than 1.6 km/s, and half by those that live longer than 1.2 ps. These medians follow whichever modes still carry the heat, so more scattering can raise them.", "By frequency, in steps of 20 cm⁻¹ from zero, the shares of the heat are 8, 28, 28, 15, 8, 4, 2, 1 and 3%, with 4% above 180. By branch, counted from the lowest at each wavevector, the first 6 carry 16, 11, 7, 11, 8 and 3%, and the other 144 together 44%.", "These are the 8 modes with the largest shares of the heat on this mesh of 81 wavevectors, each with its number of equivalent wavevectors, its frequency, speed and lifetime, and their joint share: branch 2 at q = (1/3, 0, 1/9), ×8, 27 cm⁻¹, 2.2 km/s, 2.7 ps, 6.0%; branch 5 at q = (1/3, 0, 1/9), ×8, 45 cm⁻¹, 3.3 km/s, 1.2 ps, 6.0%; branch 1 at q = (1/3, 0, 1/9), ×8, 25 cm⁻¹, 1.9 km/s, 2.8 ps, 4.8%; branch 4 at q = (0, 0, 1/9), ×2, 41 cm⁻¹, 3.8 km/s, 1.8 ps, 4.1%; branch 4 at q = (1/3, 0, 0), ×4, 28 cm⁻¹, 2.9 km/s, 1.7 ps, 3.4%; branch 1 at q = (1/3, 0, 0), ×4, 12 cm⁻¹, 1.3 km/s, 6.6 ps, 2.8%; branch 1 at q = (1/3, 1/3, 1/9), ×8, 26 cm⁻¹, 1.6 km/s, 2.5 ps, 2.6%; branch 8 at q = (1/3, 1/3, 1/9), ×8, 47 cm⁻¹, 2.3 km/s, 1.5 ps, 2.5%. The modes nearest Γ also stand for the longer waves that the mesh misses, so their shares, and those of the lowest frequencies, depend on the mesh. The four-phonon rates are sampled at random, so the lifetime and share of a mode that is scattered mostly that way can be far off.", "It would be 27% higher without four-phonon scattering, the same with one isotope of each element, and 1% lower by relaxation times, which treat every collision as resisting the flow. Tunnelling between modes gives 78% of it, or 0.78 W/(m K), which is left out of the shares of the heat above. Our own correction for the longest sound waves, which phono3py's mesh samples poorly, gives 4% of the conductivity. In grains of 100 nm, whose walls scatter every phonon, it is 0.99 W/(m K), or 99% as much. That includes 0.78 W/(m K) of tunnelling, which was calculated again with the walls' scattering added to the modes' widths. Of the heat in those grains, tunnelling aside, half is carried below 46 cm⁻¹ and nine tenths below 122, and the lowest three branches carry 33%. Tunnelling isn't calculated again for the mean values without four-phonon scattering and with one isotope of each element, but is held at 0.78 W/(m K).", "By the fitted force constants, the lowest optical mode at Γ is 23 cm⁻¹, moving the atoms mostly along c, with 41% of its kinetic energy on Cl (31% on Cl1) and 38% on Zn; and the lowest mode of the waves that double the cell, at X, is 17 cm⁻¹, moving the atoms mostly along c, with 47% of its kinetic energy on Cl (26% on Cl2 and 21% on Cl1), 22% on C and 22% on Zn. Under 40 cm⁻¹ the fit can be off by tens of cm⁻¹, and can hide a weak instability. A mode can be low because its atoms are heavy, so these shares needn't show which atom is held most loosely.", "At 600 K its phonons are strongly damped. Heat then also shifts their frequencies, which is left out, and can change the value by a third or more. The widths and the four-phonon share may be too high, and the conductivity too low, since the crystal has stiff bonds, with phonons up to 3204 cm⁻¹, and where such bonds swing, as in a molecular ion, this method can overstate four-phonon scattering. Hydrogen's zero-point motion is large, and its effect on the force constants is left out. In our test, r²SCAN gave LiH 1.5 times its measured conductivity, and NaH 3 times a pressed pellet's.", "In its harmonic spectrum, by frozen waves, a mode at Γ or on the zone's boundary is too soft, beside the calculation's noise, to be sure of its frequency or that it's real."]}, "run_times": {"this_property": ["Drawing of randomly displaced supercells: 4 s on 4 vCPUs (AMD EPYC).", "r²SCAN+rVV10 single point, 40 runs: from 7 s (200 atoms, 1 k-point) to 49 s (250 atoms, 4 k-points) on 16 vCPUs, summing to 13 min.", "r²SCAN DFPT permittivity and Born charges with their ground state (50 atoms, 16 k-points, further k-points of its own for the field's response): 29 s on 16 vCPUs (Intel Xeon).", "phono3py and FourPhonon, phonon Boltzmann transport with three-phonon scattering and randomly sampled four-phonon processes, after a fit of force constants to given forces (50 atoms, 81 three-phonon q-points): 6.7 min on 16 vCPUs (Intel Xeon).", "Together these used 5.3 vCPU-hours."]}}